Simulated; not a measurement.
{"formula": "Sc5Mg2Ni2Au", "space_group": "P4/mbm", "property": "orbital make-up of the electronic states", "method": {"name": "r²SCAN, with Löwdin's projections of the states", "program": "our DFT code", "known_error": "In our tests on 61 crystals, our DFT code and VASP agreed within 0.05 eV on a centre and 1 point on a share nine times in ten, but another choice of orbitals often changes a share by 10 to 60% of itself, and typically moves a centre by 0.1 eV, or by 0.3 for an early metal's d and 0.7 for a metal's p."}, "notes": ["Our DFT code projects the states on free atoms' orbitals, made orthogonal by Löwdin's method, and our own script averages over energy, so counts and shares are approximate.", "A shell's centre is the mean energy of the middle 80% of its filled states, over all its element's atoms, and its marks are the means around their 10% and 90% points. Its count includes its share of the bonds, so a formally empty shell has one too.", "Energies are from the Fermi level, and states are counted down to −12 eV, or −17 for Sc 3d. A shell may have gaps between its marks, so its centre is a mean and needn't be a level. Weight in a distant band can pull a mark far out, and the centre too.", "Densities of states are of both spins, and are converged to about 5%, except beside narrow peaks and in dips. Those at the Fermi level are averaged over about 0.1 eV, so beside a steep edge they take in its tail.", "The rest of the states lies in shells that aren't named, such as most elements' outer s, or in no orbital, as between the atoms. Most metals' empty p shells aren't projected on, so their neighbours' counts and shares take in part of that weight.", "The d shell of Sc is wide enough to take in part of the neighbours' states, so its weight in the filled states and at the Fermi level can be too high.", "These states are calculated without spin–orbit coupling, which would split Au 5d."], "values": {"filled_shells": {"Sc 3d": {"electrons_per_atom": 2.0, "centre_eV": -1.63, "lower_mark_eV": -4.0, "upper_mark_eV": -0.3}, "Ni 3d": {"electrons_per_atom": 8.9, "centre_eV": -2.32, "lower_mark_eV": -2.8, "upper_mark_eV": -1.6}, "Au 5d": {"electrons_per_atom": 9.6, "centre_eV": -5.35, "lower_mark_eV": -5.8, "upper_mark_eV": -4.6}}, "states_at_the_fermi_level_per_eV_per_atom": 0.63, "mean_states_per_eV_per_atom_in_ranges_from_the_fermi_level": {"−1.5 to 0 eV": 0.62, "−0.3 to 0 eV": 0.66, "0 to 0.3 eV": 0.73, "0 to 1.5 eV": 0.91}, "shares_at_the_fermi_level_percent": {"Sc 3d": 64, "Ni 3d": 4, "Au 5d": 1, "the rest": 32}, "states_at_the_fermi_level_per_eV_per_atom_of_its_element": {"Sc 3d": 0.8, "Ni 3d": 0.12, "Au 5d": 0.046}}, "structure": {"cell": {"a": 11.009, "c": 3.31}, "sites": [["Sc", "2c", 0, 0.5, 0.5], ["Sc", "8j", 0.0711, 0.2043, 0.5], ["Mg", "4g", 0.1741, 0.6741, 0], ["Ni", "4g", 0.3697, 0.8697, 0], ["Au", "2a", 0, 0, 0]], "relaxed_in": "r²SCAN", "starting_structure": "a calculated one from the Alexandria database"}, "ground_state": {"method": "r²SCAN", "program": "our DFT code", "energy_above_hull_meV_per_atom": 16, "magnetic_order": "none"}, "notes_on_the_results": {"notes": ["Within 1.5 eV of the Fermi level the density of states, per eV and atom and averaged over about 0.1 eV, is highest (1.31) at +1.15 eV. Within 1.5 eV of the Fermi level it is lowest (0.46) at −1.35 eV."]}, "run_times": {"this_property": ["Our DFT code, r²SCAN single point with density of states (20 atoms, 176 k-points, 720-point k-mesh for the density of states): 82 s on 16 vCPUs (Intel Xeon)."]}}